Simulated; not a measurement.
{"material": "monolayer WSSe (S side down) on Nb₂CS₂", "family": "contacts to monolayer semiconductors", "design": {"channel": "S-down-WSSe", "contact": "Nb2CS2", "face": null}, "system": "monolayer WSSe (S side down) on Nb₂CS₂", "channel": "WSSe (S side down)", "contact": "Nb₂CS₂", "contact_structure": "sulfur-ended MXene", "contact_face": "(0001)", "method": "One unstrained sheet on a slab of the contact, relaxed in r²SCAN+rVV10 by our DFT code, with 0.1 eV of Gaussian smearing, from a structure that the learned potential PET-MAD had chosen and relaxed. The free sheet's HSE06 band edges, with spin–orbit shifts from r²SCAN in VASP, are placed by the electrostatic potential at the sheet's innermost atoms. The values are the cells' weighted mean.", "check_against_measurements": {"summary": "Against published spectra of 18 monolayers on clean conductors (such as those of Bruix et al.), hole barriers were 0.20 eV off (root mean square, and 0.64 at worst), and the change from one channel to another 0.13 eV off, while three monolayer transistors' electron barriers (Xing et al. and Liu et al.) were 0.16 to 0.63 eV under the calculated ones. The change from one contact to another is much less sure: in those spectra it was 0.23 eV off, no better than predicting no change (0.20), and in devices, mostly of thicker flakes that were calculated as one sheet, it was 0.34 eV off against 0.42, a gain that rests on one laboratory's series, with only 5 of 14 large calculated changes measured at half their size or more. One more measured contact gave no result, as its relaxation didn't settle. A later comparison, with one spectrum each of MoSSe, WSSe, PtTe₂, phosphorene, arsenene and PbI₂ (such as that of Sakano et al.), was worse: their hole barriers were 0.38 eV off (0.73 for phosphorene), and a change of channel 0.41 eV, against 0.73 for predicting none. Beyond those, only the dichalcogenides of Mo and W, PtSe₂, InSe and GaSe were compared. The other properties, the metallic compounds and most of the other contacts weren't.", "properties": {"electron barrier": {"bar": "missed, with an error of 0.23 eV in a change of contact in spectra, against 0.20 for predicting no change, though it met the bar in devices and, over all the spectra, for a change of channel", "least_change_taken_as_resolved": "0.45 eV"}, "hole barrier": {"bar": "missed, with an error of 0.23 eV in a change of contact in spectra, against 0.20 for predicting no change, though it met the bar in devices and, over all the spectra, for a change of channel", "least_change_taken_as_resolved": "0.45 eV"}}, "failed": {"a barrier's change between two contacts, against spectra": "an error in a change of 0.23 eV, against a bar of 0.40 and 0.20 for predicting no change, though it beat that against devices"}}, "limits": "This is an ideal, clean and static contact to an undoped sheet, unlike a metal that is evaporated straight onto one. The free sheet's edges are moved rigidly, which leaves out the contact's screening of the gap and the mixing of their states. Barriers read from transistors can be far lower. Only pure Fe, Co and Ni have spin, and no charge density wave is looked for, though a contact's free top layer can relax into one. The sheet can shift one thin slab's work function by up to about 0.3 eV.", "notes": ["its edges are moved with the potential at its middle, so once carriers enter a band that lies on one side, the barriers can be off by about 0.3 eV"], "definitions": "The electron barrier is the sheet's conduction edge less the Fermi level, and the hole barrier the Fermi level less its valence edge. The spacing is between the two facing planes of atoms. The work of separation parts the two without letting either relax.", "free_sheet": {"structure": "Janus 2H", "lattice_A": [3.233, 3.233], "ionisation_energy_eV": 5.964, "electron_affinity_eV": 4.034}, "values": {"electron_barrier_eV": 1.489, "hole_barrier_eV": 0.441, "work_function_of_slab_underside_eV": 5.783, "vacuum_level_change_on_adding_sheet_eV": -0.966, "rigid_work_of_separation_J_per_m2": 0.36, "spacing_between_outer_planes_A": 3.136}, "cells": [{"contact_thickness": "2 layers", "contact_strains": [-0.014, -0.014], "area_A2": 9.05, "weight": 0.652, "values": {"electron_barrier_eV": 1.399, "hole_barrier_eV": 0.531, "work_function_of_slab_underside_eV": 5.71, "vacuum_level_change_on_adding_sheet_eV": -0.983, "rigid_work_of_separation_J_per_m2": 0.39, "spacing_between_outer_planes_A": 3.018}, "largest_force_eV_per_A": 0.003, "structure_from_learned_potential": {"cell_A": [[3.233, 0.0, 0.0], [-1.616, 2.8, 0.0], [0.0, 0.0, 35.051]], "symbols": ["W", "S", "Se", "S", "Nb", "C", "Nb", "S", "S", "Nb", "C", "Nb", "S"], "positions_A": [[3.239, 0.01, 26.354], [3.241, 1.876, 24.824], [3.24, 1.877, 28.051], [-0.001, 0.0, 21.671], [1.616, 0.932, 20.031], [-0.002, 1.869, 18.831], [-0.001, 0.001, 17.631], [1.616, 0.933, 15.991], [0.0, 0.0, 12.686], [1.616, 0.933, 11.045], [0.0, 1.867, 9.842], [0.0, 0.0, 8.642], [1.616, 0.933, 7.0]]}, "structure_after_dft": {"cell_A": [[3.233, 0.0, 0.0], [-1.616, 2.8, 0.0], [0.0, 0.0, 35.051]], "symbols": ["W", "S", "Se", "S", "Nb", "C", "Nb", "S", "S", "Nb", "C", "Nb", "S"], "positions_A": [[3.238, 0.006, 26.132], [3.238, 1.872, 24.604], [3.238, 1.872, 27.83], [0.0, 0.0, 21.586], [1.617, 0.934, 19.944], [0.0, 1.867, 18.746], [0.0, 0.0, 17.548], [1.616, 0.933, 15.904], [0.0, 0.0, 12.909], [1.616, 0.933, 11.265], [0.0, 1.867, 10.064], [0.0, 0.0, 8.866], [1.616, 0.933, 7.222]]}}, {"contact_thickness": "2 layers", "contact_strains": [0.0262, 0.0262], "area_A2": 117.67, "weight": 0.348, "values": {"electron_barrier_eV": 1.659, "hole_barrier_eV": 0.271, "work_function_of_slab_underside_eV": 5.921, "vacuum_level_change_on_adding_sheet_eV": -0.934, "rigid_work_of_separation_J_per_m2": 0.305, "spacing_between_outer_planes_A": 3.357}, "largest_force_eV_per_A": 0.027, "structure_from_learned_potential": {"cell_A": [[-3.233, 11.199, 0.0], [-8.082, -8.4, 0.0], [0.0, 0.0, 34.874]], "symbols": ["W", "S", "Se", "W", "S", "Se", "W", "S", "Se", "W", "S", "Se", "W", "S", "Se", "W", "S", "Se", "W", "S", "Se", "W", "S", "Se", "W", "S", "Se", "W", "S", "Se", "W", "S", "Se", "W", "S", "Se", "W", "S", "Se", "S", "S", "S", "S", "S", "S", "S", "S", "S", "S", "S", "S", "Nb", "Nb", "Nb", "Nb", "Nb", "Nb", "Nb", "Nb", "Nb", "Nb", "Nb", "Nb", "C", "C", "C", "C", "C", "C", "C", "C", "C", "C", "C", "C", "Nb", "Nb", "Nb", "Nb", "Nb", "Nb", "Nb", "Nb", "Nb", "Nb", "Nb", "Nb", "S", "S", "S", "S", "S", "S", "S", "S", "S", "S", "S", "S", "S", "S", "S", "S", "S", "S", "S", "S", "S", "S", "S", "S", "Nb", "Nb", "Nb", "Nb", "Nb", "Nb", "Nb", "Nb", "Nb", "Nb", "Nb", "Nb", "C", "C", "C", "C", "C", "C", "C", "C", "C", "C", "C", "C", "Nb", "Nb", "Nb", "Nb", "Nb", "Nb", "Nb", "Nb", "Nb", "Nb", "Nb", "Nb", "S", "S", "S", "S", "S", "S", "S", "S", "S", "S", "S", "S"], "positions_A": [[-11.809, -1.079, 26.173], [-11.802, 0.788, 24.642], [-11.806, 0.788, 27.87], [-13.424, 1.716, 26.17], [-13.42, 3.579, 24.639], [-13.42, 3.582, 27.868], [-15.036, 4.514, 26.172], [-15.036, 6.38, 24.64], [-15.037, 6.382, 27.869], [-10.189, 1.721, 26.173], [-10.183, 3.586, 24.64], [-10.189, 3.587, 27.869], [-11.806, 4.516, 26.168], [-11.81, 6.384, 24.64], [-11.809, 6.382, 27.869], [-13.425, 7.318, 26.172], [-13.426, 9.191, 24.646], [-13.426, 9.185, 27.872], [-8.57, 4.516, 26.171], [-8.574, 6.379, 24.641], [-8.574, 6.381, 27.87], [-10.194, 7.313, 26.174], [-10.196, 9.18, 24.653], [-10.192, 9.18, 27.874], [-11.81, 10.118, 26.179], [-11.798, 11.987, 24.654], [-11.805, 11.987, 27.874], [-5.337, 4.517, 26.172], [-5.339, 6.383, 24.64], [-5.34, 6.384, 27.87], [-6.958, 7.313, 26.172], [-6.959, 9.175, 24.643], [-6.955, 9.18, 27.871], [-8.574, 10.11, 26.177], [-8.567, 11.972, 24.65], [-8.568, 11.98, 27.874], [-10.184, 12.916, 26.178], [-10.178, 14.779, 24.643], [-10.186, 14.785, 27.871], [-0.006, -0.005, 21.307], [-1.61, 5.591, 21.304], [-2.425, 2.335, 21.308], [-3.232, -0.926, 21.307], [-4.038, -4.198, 21.309], [-4.043, 7.926, 21.309], [-4.852, 4.666, 21.31], [-5.664, 1.409, 21.301], [-6.458, -1.864, 21.299], [-7.27, -5.136, 21.308], [-8.092, 3.733, 21.307], [-8.898, 0.459, 21.298], [-9.969, 4.197, 19.714], [-8.349, -1.404, 19.712], [-1.073, 3.73, 19.714], [-1.886, 0.467, 19.713], [-5.925, 8.399, 19.715], [-2.698, 9.329, 19.713], [-3.501, 6.063, 19.715], [-4.31, 2.803, 19.714], [-5.116, -0.463, 19.713], [-5.921, -3.736, 19.714], [-6.735, 5.133, 19.716], [-7.546, 1.868, 19.713], [-0.539, 1.867, 18.552], [-2.157, 7.465, 18.553], [-2.963, 4.201, 18.553], [-3.773, 0.938, 18.553], [-4.58, -2.331, 18.554], [-4.583, 9.8, 18.553], [-5.389, 6.534, 18.554], [-6.199, 3.269, 18.554], [-7.006, 0.002, 18.553], [-7.811, -3.267, 18.553], [-8.622, 5.6, 18.554], [-9.434, 2.332, 18.552], [-0.002, -0.001, 17.393], [-1.617, 5.599, 17.393], [-2.426, 2.334, 17.393], [-3.234, -0.932, 17.393], [-4.042, -4.2, 17.394], [-4.043, 7.932, 17.393], [-4.851, 4.667, 17.394], [-5.66, 1.402, 17.393], [-6.466, -1.866, 17.393], [-7.275, -5.134, 17.393], [-8.085, 3.733, 17.393], [-8.893, 0.466, 17.393], [-9.968, 4.2, 15.804], [-8.352, -1.4, 15.804], [-1.078, 3.733, 15.804], [-1.886, 0.467, 15.804], [-5.927, 8.4, 15.804], [-2.694, 9.333, 15.804], [-3.502, 6.066, 15.804], [-4.311, 2.8, 15.804], [-5.119, -0.467, 15.804], [-5.927, -3.733, 15.804], [-6.735, 5.133, 15.804], [-7.544, 1.867, 15.804], [0.0, 0.0, 12.508], [-1.616, 5.6, 12.508], [-2.425, 2.333, 12.508], [-3.233, -0.933, 12.508], [-4.041, -4.2, 12.508], [-4.041, 7.933, 12.508], [-4.85, 4.666, 12.508], [-5.658, 1.4, 12.508], [-6.466, -1.867, 12.508], [-7.274, -5.133, 12.508], [-8.082, 3.733, 12.508], [-8.891, 0.467, 12.508], [-9.968, 4.2, 10.917], [-8.352, -1.4, 10.917], [-1.078, 3.733, 10.917], [-1.886, 0.467, 10.917], [-5.927, 8.4, 10.917], [-2.694, 9.333, 10.917], [-3.502, 6.066, 10.917], [-4.311, 2.8, 10.917], [-5.119, -0.467, 10.917], [-5.927, -3.733, 10.917], [-6.735, 5.133, 10.917], [-7.544, 1.867, 10.917], [-0.539, 1.867, 9.752], [-2.155, 7.466, 9.752], [-2.964, 4.2, 9.752], [-3.772, 0.933, 9.752], [-4.58, -2.333, 9.752], [-4.58, 9.8, 9.752], [-5.388, 6.533, 9.752], [-6.197, 3.266, 9.752], [-7.005, 0.0, 9.752], [-7.813, -3.266, 9.752], [-8.621, 5.6, 9.752], [-9.43, 2.333, 9.752], [0.0, 0.0, 8.594], [-1.616, 5.6, 8.594], [-2.425, 2.333, 8.594], [-3.233, -0.933, 8.594], [-4.041, -4.2, 8.594], [-4.041, 7.933, 8.594], [-4.85, 4.666, 8.594], [-5.658, 1.4, 8.594], [-6.466, -1.867, 8.594], [-7.274, -5.133, 8.594], [-8.082, 3.733, 8.594], [-8.891, 0.467, 8.594], [-9.968, 4.2, 7.0], [-8.352, -1.4, 7.0], [-1.078, 3.733, 7.0], [-1.886, 0.467, 7.0], [-5.927, 8.4, 7.0], [-2.694, 9.333, 7.0], [-3.502, 6.066, 7.0], [-4.311, 2.8, 7.0], [-5.119, -0.467, 7.0], [-5.927, -3.733, 7.0], [-6.735, 5.133, 7.0], [-7.544, 1.867, 7.0]]}, "structure_after_dft": {"cell_A": [[-3.233, 11.199, 0.0], [-8.082, -8.4, 0.0], [0.0, 0.0, 34.874]], "symbols": ["W", "S", "Se", "W", "S", "Se", "W", "S", "Se", "W", "S", "Se", "W", "S", "Se", "W", "S", "Se", "W", "S", "Se", "W", "S", "Se", "W", "S", "Se", "W", "S", "Se", "W", "S", "Se", "W", "S", "Se", "W", "S", "Se", "S", "S", "S", "S", "S", "S", "S", "S", "S", "S", "S", "S", "Nb", "Nb", "Nb", "Nb", "Nb", "Nb", "Nb", "Nb", "Nb", "Nb", "Nb", "Nb", "C", "C", "C", "C", "C", "C", "C", "C", "C", "C", "C", "C", "Nb", "Nb", "Nb", "Nb", "Nb", "Nb", "Nb", "Nb", "Nb", "Nb", "Nb", "Nb", "S", "S", "S", "S", "S", "S", "S", "S", "S", "S", "S", "S", "S", "S", "S", "S", "S", "S", "S", "S", "S", "S", "S", "S", "Nb", "Nb", "Nb", "Nb", "Nb", "Nb", "Nb", "Nb", "Nb", "Nb", "Nb", "Nb", "C", "C", "C", "C", "C", "C", "C", "C", "C", "C", "C", "C", "Nb", "Nb", "Nb", "Nb", "Nb", "Nb", "Nb", "Nb", "Nb", "Nb", "Nb", "Nb", "S", "S", "S", "S", "S", "S", "S", "S", "S", "S", "S", "S"], "positions_A": [[-11.808, -1.079, 26.149], [-11.803, 0.789, 24.618], [-11.807, 0.787, 27.846], [-13.424, 1.715, 26.144], [-13.422, 3.579, 24.611], [-13.419, 3.582, 27.841], [-15.035, 4.515, 26.147], [-15.037, 6.382, 24.615], [-15.037, 6.382, 27.844], [-10.187, 1.72, 26.151], [-10.182, 3.584, 24.614], [-10.189, 3.588, 27.844], [-11.805, 4.516, 26.14], [-11.811, 6.387, 24.614], [-11.81, 6.38, 27.844], [-13.424, 7.319, 26.147], [-13.424, 9.194, 24.626], [-13.428, 9.183, 27.851], [-8.568, 4.515, 26.146], [-8.576, 6.381, 24.616], [-8.573, 6.38, 27.846], [-10.192, 7.313, 26.15], [-10.197, 9.183, 24.635], [-10.191, 9.177, 27.856], [-11.808, 10.119, 26.161], [-11.798, 11.986, 24.636], [-11.805, 11.988, 27.857], [-5.336, 4.517, 26.146], [-5.34, 6.385, 24.614], [-5.34, 6.383, 27.845], [-6.958, 7.313, 26.147], [-6.963, 9.177, 24.62], [-6.953, 9.178, 27.848], [-8.574, 10.111, 26.158], [-8.571, 11.973, 24.631], [-8.565, 11.98, 27.854], [-10.183, 12.916, 26.158], [-10.18, 14.778, 24.621], [-10.184, 14.786, 27.849], [-0.004, -0.0, 21.267], [-1.611, 5.594, 21.262], [-2.423, 2.337, 21.268], [-3.23, -0.925, 21.265], [-4.037, -4.195, 21.27], [-4.041, 7.93, 21.268], [-4.851, 4.668, 21.27], [-5.661, 1.409, 21.257], [-6.459, -1.862, 21.254], [-7.27, -5.133, 21.266], [-8.09, 3.736, 21.265], [-8.895, 0.464, 21.253], [-9.969, 4.2, 19.678], [-8.35, -1.401, 19.676], [-1.074, 3.733, 19.678], [-1.885, 0.47, 19.678], [-5.926, 8.402, 19.681], [-2.697, 9.333, 19.678], [-3.501, 6.067, 19.681], [-4.308, 2.805, 19.679], [-5.116, -0.462, 19.676], [-5.923, -3.733, 19.679], [-6.735, 5.135, 19.682], [-7.545, 1.87, 19.677], [-0.538, 1.868, 18.504], [-2.156, 7.466, 18.504], [-2.962, 4.201, 18.505], [-3.77, 0.937, 18.504], [-4.578, -2.331, 18.504], [-4.58, 9.801, 18.504], [-5.388, 6.534, 18.506], [-6.196, 3.269, 18.505], [-7.004, 0.002, 18.502], [-7.811, -3.266, 18.503], [-8.62, 5.6, 18.505], [-9.431, 2.334, 18.503], [0.0, 0.001, 17.331], [-1.616, 5.6, 17.33], [-2.424, 2.334, 17.331], [-3.231, -0.932, 17.331], [-4.04, -4.199, 17.332], [-4.041, 7.933, 17.331], [-4.85, 4.668, 17.332], [-5.657, 1.402, 17.33], [-6.464, -1.866, 17.33], [-7.273, -5.132, 17.331], [-8.082, 3.736, 17.331], [-8.891, 0.468, 17.33], [-9.968, 4.2, 15.742], [-8.352, -1.4, 15.742], [-1.078, 3.733, 15.742], [-1.886, 0.467, 15.742], [-5.927, 8.4, 15.742], [-2.694, 9.333, 15.742], [-3.502, 6.066, 15.742], [-4.311, 2.8, 15.742], [-5.119, -0.467, 15.742], [-5.927, -3.733, 15.742], [-6.735, 5.133, 15.742], [-7.544, 1.867, 15.742], [0.0, 0.0, 12.589], [-1.616, 5.6, 12.589], [-2.425, 2.333, 12.589], [-3.233, -0.933, 12.589], [-4.041, -4.2, 12.589], [-4.041, 7.933, 12.589], [-4.85, 4.666, 12.589], [-5.658, 1.4, 12.589], [-6.466, -1.867, 12.589], [-7.274, -5.133, 12.589], [-8.082, 3.733, 12.589], [-8.891, 0.467, 12.589], [-9.968, 4.2, 11.001], [-8.352, -1.4, 11.001], [-1.078, 3.733, 11.001], [-1.886, 0.467, 11.001], [-5.927, 8.4, 11.001], [-2.694, 9.333, 11.001], [-3.502, 6.066, 11.001], [-4.311, 2.8, 11.001], [-5.119, -0.467, 11.001], [-5.927, -3.733, 11.001], [-6.735, 5.133, 11.001], [-7.544, 1.867, 11.001], [-0.539, 1.867, 9.825], [-2.155, 7.466, 9.825], [-2.964, 4.2, 9.825], [-3.772, 0.933, 9.825], [-4.58, -2.333, 9.825], [-4.58, 9.8, 9.825], [-5.388, 6.533, 9.825], [-6.197, 3.266, 9.825], [-7.005, 0.0, 9.825], [-7.813, -3.266, 9.825], [-8.621, 5.6, 9.825], [-9.43, 2.333, 9.825], [0.0, 0.0, 8.653], [-1.616, 5.6, 8.653], [-2.425, 2.333, 8.653], [-3.233, -0.933, 8.653], [-4.041, -4.2, 8.653], [-4.041, 7.933, 8.653], [-4.85, 4.666, 8.653], [-5.658, 1.4, 8.653], [-6.466, -1.867, 8.653], [-7.274, -5.133, 8.653], [-8.082, 3.733, 8.653], [-8.891, 0.467, 8.653], [-9.968, 4.2, 7.066], [-8.352, -1.4, 7.066], [-1.078, 3.733, 7.066], [-1.886, 0.467, 7.066], [-5.927, 8.4, 7.066], [-2.694, 9.333, 7.066], [-3.502, 6.066, 7.066], [-4.311, 2.8, 7.066], [-5.119, -0.467, 7.066], [-5.927, -3.733, 7.066], [-6.735, 5.133, 7.066], [-7.544, 1.867, 7.066]]}}], "notes_on_the_results": {"notes": ["the sheet is polar, so its ionisation energy and affinity are those of the side that faces the contact; on the free sheet's far side the vacuum level differs from that side's by −0.71 eV, in r²SCAN"]}, "run_times": ["starting structure from the learned potential PET-MAD, 2 runs (13 to 159 atoms): 20 to 59 s each on 16 vCPUs (AMD EPYC).", "r²SCAN+rVV10 relaxation in our DFT code (13 atoms): 75 s on 16 vCPUs (AMD EPYC).", "r²SCAN+rVV10 single point in our DFT code (13 atoms): 22 s on 16 vCPUs (AMD EPYC).", "r²SCAN+rVV10 single points on the whole and its two parts in our DFT code (13 atoms): 30 s on 16 vCPUs (AMD EPYC).", "r²SCAN+rVV10 relaxation in our DFT code (159 atoms): 422 s on 60 vCPUs (AMD EPYC).", "r²SCAN+rVV10 single point in our DFT code (159 atoms): 179 s on 60 vCPUs (AMD EPYC).", "r²SCAN+rVV10 single points on the whole and its two parts in our DFT code (159 atoms): 388 s on 60 vCPUs (Intel Xeon)."]}